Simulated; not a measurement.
{"material": "amorphous SiO₂/largely crystalline HfO₂ with an oxide layer of 75% Ti and 25% In", "family": "dipole layers between amorphous silica and largely crystalline hafnia", "design": {"dopant": "In", "codopant": "Ti", "share": 75}, "added_cations_1e14_per_cm2": {"In": 1.81, "Ti": 5.44}, "method": "Learned potentials made this structure. NEP89 quenched the two films, and PET-MAD relaxed them, and then, with every mass set to 25 u, melted the middle of the stack at 5000 K, held it at 3200 K for 4.5 ps, cooled it to 1400 K in 9 ps and then to 100 K, and relaxed it. r²SCAN at 500 eV (PAW, Γ point, dipole correction) then relaxed it for up to 12 steps, towards 0.12 eV/Å. Atoms tagged 0 stayed where the potentials put them, and those tagged 2 moved as one body. The undoped stacks' and crystalline oxides' values were calculated beforehand in the DFT code, with the same PAW files. A threshold shift is the vacuum step of a blank, which is the same stack with a layer of HfO₂, less this stack's.", "check_against_measurements": "This method missed its check: for six elements, differences between mean shifts were 0.32 V off, where 0.25 was allowed and predicting no change gives 0.44. That supports a large change's direction, and not its size. The other quantities are unchecked. No measured shift was compared for In. Measured with Ti alone, in other stacks: about +0.25 V for 1 nm of its oxide (Maeng et al., Applied Physics Letters 96, 082905, 2010).", "limits": "There is no silicon channel, gate metal or fixed charge, and the layer was put at the interface by hand. The potentials have no explicit long-range electrostatics. PET-MAD's energies favour large dipoles more than r²SCAN's do, so it probably exaggerates differences between layers. The slab's free faces can set its gap. The melt's height is fixed by an assumed volume for each oxide, which the added thickness mostly repeats.", "note": "This is one small glass. Its step scatters from glass to glass by 0.6 to 1.2 V, depending on the layer, so only the mean of many is a prediction. A state's shares are as the DFT code divides it among the atoms, and another division would give other shares.", "zero_of_the_shifts": "The blank only adds HfO₂ to HfO₂, which should shift nothing, yet its vacuum step lies 0.26 ± 0.05 V from that of the stack with no layer, for an unknown cause. So the zero of these shifts is unsure by about that much, and those from the blank were mostly more negative than the measured ones. This layer's mean shift is negative from the blank and positive from the stack with no layer, so the calculation doesn't show which way it moves a threshold.", "threshold_shift_of_all_cells_V": {"mean": -0.133, "standard_error": 0.06, "cells": 127, "mean_from_the_stack_with_no_layer": 0.128}, "left_out_of_the_mean_because": "the gap was under 0.2 eV", "r2SCAN": {"vacuum_step_hafnia_less_silica_eV": -2.954, "slab_gap_eV": 0.036, "highest_filled_state_shares": {"O": 0.95, "Si": 0.04, "Hf": 0.0, "Ti": 0.01, "In": 0.0}, "lowest_empty_state_shares": {"O": 0.28, "Si": 0.01, "Hf": 0.03, "Ti": 0.59, "In": 0.08}, "threshold_shift_V": 1.309, "largest_force_left_eV_per_angstrom": 1.542, "dopants": {"In": {"effective_coordination_number": 4.63, "oxygen_bond_angstrom": 2.149, "share_of_its_oxygens_on_Si": 0.73, "share_of_its_oxygens_on_Hf": 0.18}, "Ti": {"effective_coordination_number": 4.01, "oxygen_bond_angstrom": 1.851, "share_of_its_oxygens_on_Si": 0.17, "share_of_its_oxygens_on_Hf": 0.75}}, "Si_O_Si_bridges": 43, "oxygens_on_one_Si": 10, "O_O_bonds": 0}, "structure_from_the_learned_potentials": {"cell_angstrom": [10.5, 10.5, 29.0], "elements": "O Si Si O O Si Si O O Si O O Si O O O O O Si O O O O O O O O O Si O O Si O O O Si Si O O O Si O O O Si O O Si O O Si Si Si O Si O O O O Si O O Si Si Si O Si Si O O O O O O Hf O Hf Hf O O O O Hf Hf O Hf O O O O O O Hf Hf O O Hf Hf O O Hf O O Hf Hf O O O O Hf Hf O O Hf O O Hf O O O O O Hf O O Hf O Hf O Hf O O O O Hf O O O Hf O O O O Hf O O O O Ti O Ti Ti O O O O Ti In O O In O O Ti O O Ti", "tags": "01110100000101101000111101010101000000001111011110100011100101011101100111221122212122111222121122112212222111121121112212121211122222121122112111111111111111111111111", "positions_angstrom": [[0.079, 10.281, 7.702], [9.726, 3.658, 10.53], [7.86, 5.798, 10.728], [0.818, 3.774, 9.912], [1.404, 2.57, 7.498], [7.045, 3.507, 9.112], [5.028, 10.358, 7.066], [2.867, 2.865, 5.388], [10.083, 4.404, 7.722], [9.795, 4.608, 6.11], [2.537, 8.238, 8.47], [8.532, 3.046, 9.63], [1.362, 2.436, 5.877], [8.451, 8.936, 12.448], [2.064, 9.334, 10.895], [9.0, 10.304, 5.543], [7.681, 7.342, 10.47], [5.268, 10.115, 8.645], [1.043, 3.939, 8.298], [8.203, 4.44, 5.759], [8.78, 9.386, 9.685], [7.399, 5.548, 12.27], [1.72, 1.355, 11.222], [2.037, 6.782, 10.884], [4.459, 1.349, 6.763], [10.377, 0.033, 12.406], [0.972, 0.906, 5.486], [4.341, 8.251, 10.339], [0.024, 10.211, 6.064], [1.606, 7.552, 19.266], [4.045, 9.175, 6.533], [5.245, 3.174, 11.6], [6.815, 3.069, 7.542], [0.403, 8.743, 5.543], [2.076, 5.134, 7.903], [9.358, 0.05, 8.754], [3.682, 5.298, 8.125], [0.218, 3.483, 5.35], [10.279, 6.094, 5.66], [7.656, 1.917, 5.423], [6.058, 5.496, 13.147], [0.148, 7.705, 12.521], [9.38, 5.201, 10.825], [3.677, 2.821, 11.658], [0.621, 7.326, 6.283], [3.904, 5.289, 9.704], [4.201, 0.327, 10.904], [5.096, 9.695, 10.181], [6.5, 9.653, 10.946], [2.228, 7.192, 6.073], [9.963, 9.1, 13.037], [4.264, 2.882, 6.234], [7.805, 0.562, 6.288], [8.265, 0.832, 7.833], [0.129, 1.21, 11.351], [5.899, 2.929, 10.118], [7.071, 5.1, 9.491], [6.435, 10.212, 6.284], [4.238, 3.925, 7.491], [1.514, 6.863, 12.478], [4.31, 6.599, 7.372], [1.414, 5.24, 12.907], [3.308, 7.849, 7.082], [2.748, 0.167, 11.58], [2.732, 8.095, 10.076], [10.043, 1.003, 9.877], [7.058, 3.302, 5.971], [7.889, 8.854, 10.917], [2.662, 7.556, 13.296], [5.545, 3.432, 5.354], [0.199, 7.421, 7.868], [10.006, 2.672, 11.798], [3.892, 9.073, 18.175], [1.601, 0.281, 19.784], [4.162, 3.814, 22.124], [0.28, 3.817, 23.599], [3.231, 7.061, 18.088], [3.14, 3.766, 17.662], [5.578, 5.569, 21.642], [3.048, 5.564, 21.836], [2.722, 0.313, 23.647], [7.298, 5.56, 17.047], [6.826, 2.063, 23.225], [0.392, 5.72, 19.553], [8.299, 5.564, 21.837], [6.827, 9.063, 23.225], [4.8, 7.054, 16.412], [9.43, 5.448, 18.228], [1.491, 2.433, 14.232], [7.971, 7.312, 23.649], [5.531, 3.817, 23.597], [5.575, 2.067, 21.639], [2.882, 0.414, 18.198], [1.577, 9.062, 23.226], [7.401, 7.903, 16.006], [9.559, 0.33, 20.014], [1.577, 5.563, 23.227], [4.163, 7.314, 22.126], [6.945, 0.572, 19.804], [10.176, 3.808, 20.017], [1.576, 2.063, 23.225], [0.281, 0.317, 23.598], [10.165, 7.47, 16.801], [9.414, 3.814, 22.125], [9.413, 7.316, 22.125], [0.28, 7.318, 23.601], [0.326, 2.068, 21.641], [4.411, 3.806, 20.046], [1.764, 2.373, 18.254], [5.807, 5.457, 19.495], [8.434, 7.199, 17.853], [3.049, 9.063, 21.837], [0.992, 9.78, 17.635], [8.602, 3.793, 17.243], [7.972, 0.313, 23.647], [4.315, 2.05, 17.958], [5.508, 9.109, 19.42], [4.393, 2.236, 14.956], [2.721, 7.311, 23.649], [3.048, 2.066, 21.836], [4.397, 7.255, 19.898], [8.298, 9.065, 21.837], [6.299, 2.429, 14.694], [2.723, 3.813, 23.65], [5.644, 6.904, 13.864], [9.412, 0.315, 22.124], [2.38, 4.314, 15.908], [5.59, 2.196, 19.544], [4.386, 0.348, 19.932], [4.162, 0.315, 22.124], [5.53, 0.318, 23.598], [0.328, 5.568, 21.642], [8.299, 2.065, 21.835], [5.53, 7.317, 23.6], [0.3, 9.11, 19.462], [0.327, 9.067, 21.641], [4.498, 5.297, 17.997], [6.24, 2.543, 12.697], [6.827, 5.563, 23.226], [5.577, 9.067, 21.642], [2.315, 7.73, 16.268], [6.899, 3.762, 19.178], [7.973, 3.813, 23.649], [0.287, 1.958, 19.534], [6.789, 7.326, 19.131], [10.328, 9.208, 14.611], [2.92, 0.049, 13.199], [4.966, 9.657, 15.154], [6.573, 9.68, 15.822], [6.336, 4.678, 14.559], [1.036, 4.056, 14.733], [8.199, 0.345, 18.557], [6.545, 9.982, 17.685], [9.183, 1.945, 18.111], [5.003, 4.793, 12.146], [7.22, 0.626, 15.033], [0.722, 8.682, 16.161], [2.697, 4.537, 11.165], [2.045, 5.224, 18.529], [8.953, 9.206, 18.288], [3.855, 8.029, 14.757], [2.61, 0.466, 16.14], [9.624, 7.348, 19.944], [6.287, 6.385, 15.726], [10.001, 3.966, 15.746], [7.112, 2.912, 16.44], [2.915, 1.253, 14.593]]}, "structure_after_r2SCAN": {"cell_angstrom": [10.5, 10.5, 29.0], "elements": "O Si Si O O Si Si O O Si O O Si O O O O O Si O O O O O O O O O Si O O Si O O O Si Si O O O Si O O O Si O O Si O O Si Si Si O Si O O O O Si O O Si Si Si O Si Si O O O O O O Hf O Hf Hf O O O O Hf Hf O Hf O O O O O O Hf Hf O O Hf Hf O O Hf O O Hf Hf O O O O Hf Hf O O Hf O O Hf O O O O O Hf O O Hf O Hf O Hf O O O O Hf O O O Hf O O O O Hf O O O O Ti O Ti Ti O O O O Ti In O O In O O Ti O O Ti", "tags": "01110100000101101000111101010101000000001111011110100011100101011101100111221122212122111222121122112212222111121121112212121211122222121122112111111111111111111111111", "positions_angstrom": [[0.079, 10.281, 7.702], [9.693, 3.782, 10.457], [7.804, 5.878, 10.596], [0.811, 3.818, 9.915], [1.404, 2.57, 7.498], [6.987, 3.514, 9.111], [5.028, 10.358, 7.066], [2.867, 2.865, 5.388], [10.083, 4.404, 7.722], [9.795, 4.608, 6.11], [2.537, 8.238, 8.47], [8.489, 3.109, 9.621], [1.362, 2.436, 5.877], [8.414, 8.873, 12.341], [1.985, 9.464, 10.787], [9.0, 10.304, 5.543], [7.454, 7.405, 10.345], [5.268, 10.115, 8.645], [1.043, 3.939, 8.298], [8.203, 4.44, 5.759], [8.791, 9.397, 9.692], [7.459, 5.61, 12.17], [1.663, 1.523, 11.196], [2.021, 6.89, 10.806], [4.459, 1.349, 6.763], [10.305, 0.16, 12.328], [0.972, 0.906, 5.486], [4.286, 8.36, 10.416], [0.024, 10.211, 6.064], [1.726, 8.359, 18.829], [4.045, 9.175, 6.533], [5.336, 3.181, 11.716], [6.815, 3.069, 7.542], [0.403, 8.743, 5.543], [2.076, 5.134, 7.903], [9.358, 0.05, 8.754], [3.682, 5.298, 8.125], [0.218, 3.483, 5.35], [10.279, 6.094, 5.66], [7.656, 1.917, 5.423], [6.163, 5.588, 13.107], [0.325, 7.912, 12.588], [9.35, 5.343, 10.638], [3.751, 2.794, 11.969], [0.621, 7.326, 6.283], [3.894, 5.23, 9.727], [4.132, 0.46, 10.768], [5.064, 9.774, 10.178], [6.466, 9.766, 10.948], [2.228, 7.192, 6.073], [9.894, 9.212, 12.898], [4.264, 2.882, 6.234], [7.805, 0.562, 6.288], [8.265, 0.832, 7.833], [0.054, 1.35, 11.293], [5.881, 2.924, 10.19], [6.965, 5.115, 9.438], [6.435, 10.212, 6.284], [4.238, 3.925, 7.491], [1.642, 7.004, 12.414], [4.31, 6.599, 7.372], [1.37, 5.377, 12.736], [3.308, 7.849, 7.082], [2.678, 0.292, 11.421], [2.695, 8.187, 10.045], [10.02, 1.078, 9.822], [7.058, 3.302, 5.971], [7.801, 8.883, 10.832], [2.951, 7.48, 13.169], [5.545, 3.432, 5.354], [0.199, 7.421, 7.868], [9.923, 2.798, 11.748], [3.785, 9.852, 17.707], [1.634, 1.025, 19.168], [4.174, 4.598, 21.344], [0.292, 4.601, 22.819], [3.236, 7.88, 17.48], [3.234, 4.524, 17.112], [5.59, 6.353, 20.862], [3.06, 6.348, 21.056], [2.734, 1.097, 22.867], [7.133, 6.172, 16.946], [6.838, 2.847, 22.445], [0.447, 6.584, 18.775], [8.312, 6.348, 21.057], [6.839, 9.847, 22.445], [4.843, 8.271, 15.934], [9.497, 6.236, 17.443], [1.448, 2.779, 14.038], [7.984, 8.097, 22.869], [5.543, 4.601, 22.817], [5.587, 2.851, 20.859], [2.966, 1.226, 17.629], [1.589, 9.846, 22.446], [7.465, 8.242, 15.496], [9.544, 1.038, 19.219], [1.589, 6.347, 22.447], [4.176, 8.098, 21.346], [6.991, 1.248, 18.968], [10.062, 4.564, 19.128], [1.589, 2.847, 22.445], [0.293, 1.101, 22.818], [10.617, 8.289, 17.032], [9.426, 4.598, 21.345], [9.425, 8.1, 21.345], [0.292, 8.102, 22.821], [0.338, 2.852, 20.861], [4.469, 4.632, 19.131], [1.847, 3.136, 17.623], [5.895, 6.233, 18.712], [8.436, 7.971, 17.313], [3.061, 9.847, 21.057], [1.0, 10.782, 16.964], [8.558, 4.468, 17.145], [7.984, 1.097, 22.868], [4.338, 2.805, 17.283], [5.544, 9.877, 18.72], [4.454, 2.889, 14.635], [2.734, 8.095, 22.869], [3.06, 2.85, 21.056], [4.492, 7.922, 19.141], [8.311, 9.849, 21.057], [6.378, 2.853, 14.777], [2.735, 4.597, 22.87], [5.645, 7.009, 13.693], [9.424, 1.099, 21.344], [2.232, 4.986, 15.442], [5.809, 2.945, 18.68], [4.47, 1.19, 19.213], [4.174, 1.099, 21.344], [5.542, 1.102, 22.818], [0.34, 6.352, 20.862], [8.311, 2.849, 21.055], [5.542, 8.101, 22.82], [0.296, 9.869, 18.703], [0.339, 9.851, 20.861], [4.624, 6.121, 16.984], [6.416, 2.617, 12.777], [6.839, 6.347, 22.446], [5.589, 9.851, 20.862], [2.316, 8.559, 15.682], [7.122, 4.592, 18.914], [7.985, 4.597, 22.869], [0.33, 2.644, 18.803], [6.887, 8.166, 18.602], [9.921, 9.42, 14.482], [2.874, 0.176, 13.045], [5.38, 10.309, 14.324], [6.811, 10.076, 15.208], [6.536, 4.879, 14.566], [0.839, 4.407, 14.486], [8.134, 1.164, 17.555], [6.405, 10.501, 16.967], [9.384, 2.608, 17.353], [5.084, 4.801, 12.176], [7.578, 1.18, 15.051], [0.74, 9.428, 15.79], [2.71, 4.502, 11.194], [2.179, 6.045, 17.947], [8.903, 10.025, 17.366], [3.814, 9.024, 14.173], [2.968, 0.99, 15.564], [9.591, 8.145, 19.26], [5.995, 6.928, 15.568], [9.746, 4.455, 15.408], [6.925, 2.999, 16.92], [3.05, 1.872, 14.056]]}, "run_times": ["melt and quench of 2 cells with the learned potential PET-MAD, 64 runs (167 atoms): 2,274 to 6,223 s each on 4 vCPUs (AMD EPYC, Intel Xeon).", "r²SCAN relaxation, 128 runs (167 atoms): 106 to 886 s each on 16 vCPUs (AMD EPYC, Intel Xeon).", "HSE06 single point, 4 runs (167 atoms): 436 to 831 s each on 16 vCPUs (AMD EPYC, Intel Xeon)."]}